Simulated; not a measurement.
{"material": "amorphous SiO₂/largely crystalline HfO₂ with an oxide layer of 75% Li and 25% Ba", "family": "dipole layers between amorphous silica and largely crystalline hafnia", "design": {"dopant": "Li", "codopant": "Ba", "share": 25}, "added_cations_1e14_per_cm2": {"Ba": 1.81, "Li": 5.44}, "method": "Learned potentials made this structure. NEP89 quenched the two films, and PET-MAD relaxed them, and then, with every mass set to 25 u, melted the middle of the stack at 5000 K, held it at 3200 K for 4.5 ps, cooled it to 1400 K in 9 ps and then to 100 K, and relaxed it. r²SCAN at 500 eV (PAW, Γ point, dipole correction) then relaxed it for up to 12 steps, towards 0.12 eV/Å. Atoms tagged 0 stayed where the potentials put them, and those tagged 2 moved as one body. The undoped stacks' and crystalline oxides' values were calculated beforehand in the DFT code, with the same PAW files. A threshold shift is the vacuum step of a blank, which is the same stack with a layer of HfO₂, less this stack's.", "check_against_measurements": "This method missed its check: for six elements, differences between mean shifts were 0.32 V off, where 0.25 was allowed and predicting no change gives 0.44. That supports a large change's direction, and not its size. The other quantities are unchecked. No measured shift was compared for Ba. No measured shift was compared for Li.", "limits": "There is no silicon channel, gate metal or fixed charge, and the layer was put at the interface by hand. The potentials have no explicit long-range electrostatics. PET-MAD's energies favour large dipoles more than r²SCAN's do, so it probably exaggerates differences between layers. The slab's free faces can set its gap. The melt's height is fixed by an assumed volume for each oxide, which the added thickness mostly repeats.", "note": "This is one small glass. Its step scatters from glass to glass by 0.6 to 1.2 V, depending on the layer, so only the mean of many is a prediction. A state's shares are as the DFT code divides it among the atoms, and another division would give other shares.", "zero_of_the_shifts": "The blank only adds HfO₂ to HfO₂, which should shift nothing, yet its vacuum step lies 0.26 ± 0.05 V from that of the stack with no layer, for an unknown cause. So the zero of these shifts is unsure by about that much, and those from the blank were mostly more negative than the measured ones.", "threshold_shift_of_all_cells_V": {"mean": -1.077, "standard_error": 0.077, "cells": 126, "mean_from_the_stack_with_no_layer": -0.805}, "r2SCAN": {"vacuum_step_hafnia_less_silica_eV": 0.622, "slab_gap_eV": 3.503, "highest_filled_state_shares": {"O": 0.95, "Si": 0.0, "Hf": 0.05, "Li": 0.0, "Ba": 0.0}, "lowest_empty_state_shares": {"O": 0.69, "Si": 0.23, "Hf": 0.02, "Li": 0.05, "Ba": 0.01}, "threshold_shift_V": -1.389, "largest_force_left_eV_per_angstrom": 0.076, "dopants": {"Ba": {"effective_coordination_number": 5.51, "oxygen_bond_angstrom": 2.713, "share_of_its_oxygens_on_Si": 0.62, "share_of_its_oxygens_on_Hf": 0.54}, "Li": {"effective_coordination_number": 3.03, "oxygen_bond_angstrom": 1.931, "share_of_its_oxygens_on_Si": 0.61, "share_of_its_oxygens_on_Hf": 0.44}}, "Si_O_Si_bridges": 42, "oxygens_on_one_Si": 12, "O_O_bonds": 0}, "structure_from_the_learned_potentials": {"cell_angstrom": [10.5, 10.5, 28.0], "elements": "O Si Si O O Si Si O O Si O O O O O O Si Si O O O O O Si O O O O O Si O O Si Si Si O O O O O Si O Si O O Si O Si O O O O O O Si Si Si O Si O Si O O O O O Si Si Si O O O O O Hf O O O O O Hf O Hf O Hf O O O O Hf O O O O O Hf O Hf Hf O Hf O O Hf Hf O O O O Hf O O Hf O O Hf Hf O Hf Hf O Hf Hf O O O Hf O O O O Hf O Hf O O Hf Hf O O O O O O O Li O O Li Li O Li Li Ba O Ba Li", "tags": "1000100101101101111100110000111110100111001011001001100111001011001001112222122121212212112222211222212112121122122112121111112121122112221111111111111111111", "positions_angstrom": [[1.618, 2.257, 10.644], [0.858, 0.258, 6.52], [0.683, 7.931, 6.172], [0.767, 7.976, 7.803], [8.113, 1.459, 13.16], [5.648, 7.048, 6.427], [1.409, 3.101, 6.586], [4.513, 6.005, 12.842], [6.904, 7.275, 5.375], [4.403, 0.518, 12.703], [0.989, 7.668, 11.995], [8.52, 2.298, 8.048], [3.052, 1.435, 12.685], [7.089, 10.045, 11.826], [2.857, 6.079, 7.892], [4.588, 10.18, 14.018], [0.104, 6.45, 12.624], [7.095, 1.177, 11.964], [9.23, 6.279, 11.714], [2.137, 9.001, 9.988], [10.346, 3.455, 6.327], [1.143, 9.414, 5.638], [1.106, 10.381, 12.04], [0.986, 9.027, 11.204], [4.306, 6.373, 5.771], [8.108, 4.556, 6.826], [7.948, 8.412, 7.459], [8.141, 2.042, 5.575], [6.218, 9.434, 9.428], [8.049, 2.9, 9.521], [8.919, 10.486, 18.129], [1.633, 5.57, 10.209], [5.319, 6.268, 11.474], [8.178, 8.204, 5.839], [5.924, 9.261, 11.004], [1.36, 10.481, 8.043], [1.685, 6.778, 5.645], [3.778, 1.464, 9.22], [4.504, 10.007, 11.347], [10.224, 7.207, 14.018], [8.206, 0.493, 6.128], [6.148, 6.028, 7.575], [7.91, 1.932, 14.762], [6.993, 0.261, 7.223], [0.676, 5.001, 12.92], [9.962, 6.855, 15.545], [1.627, 2.932, 8.172], [8.802, 3.104, 6.651], [10.269, 9.215, 10.064], [5.395, 8.51, 7.156], [6.852, 3.969, 9.077], [8.917, 3.908, 10.509], [4.348, 6.23, 10.172], [9.749, 0.4, 6.643], [2.838, 5.842, 6.298], [2.651, 2.558, 9.372], [8.256, 5.462, 10.751], [6.725, 5.382, 11.333], [6.639, 9.308, 7.892], [1.596, 1.596, 5.952], [1.508, 1.461, 12.093], [2.412, 4.269, 6.013], [5.958, 7.777, 11.545], [7.454, 1.749, 10.47], [9.667, 7.594, 5.649], [8.064, 9.692, 5.134], [3.002, 5.526, 9.468], [0.899, 9.18, 8.894], [7.376, 5.182, 8.144], [8.247, 6.046, 9.212], [0.596, 2.291, 13.059], [3.556, 3.935, 9.517], [4.577, 6.595, 21.055], [4.247, 8.344, 22.866], [3.099, 10.095, 22.44], [7.056, 4.845, 22.82], [5.71, 4.915, 19.234], [9.5, 8.348, 22.863], [7.099, 10.098, 20.86], [3.205, 5.326, 15.951], [0.435, 1.345, 21.334], [9.186, 1.291, 15.541], [5.692, 4.844, 21.342], [0.844, 3.175, 16.972], [3.102, 3.094, 22.438], [1.804, 4.85, 22.816], [5.298, 4.395, 15.271], [7.105, 6.589, 20.858], [5.564, 6.344, 17.04], [5.335, 1.322, 17.135], [4.575, 3.095, 21.047], [4.573, 10.098, 21.055], [9.826, 6.598, 21.05], [1.802, 1.345, 22.806], [9.499, 4.85, 22.866], [7.055, 9.848, 18.778], [3.138, 8.298, 18.406], [8.355, 6.595, 22.443], [5.69, 1.347, 21.345], [9.497, 1.341, 22.862], [8.353, 3.096, 22.448], [3.574, 7.784, 15.623], [1.849, 3.099, 20.854], [2.027, 3.347, 18.745], [7.197, 4.904, 15.783], [7.105, 3.096, 20.862], [0.81, 10.098, 17.091], [9.825, 3.099, 21.058], [1.048, 1.436, 19.025], [2.632, 6.883, 17.209], [9.819, 10.095, 21.045], [7.058, 8.345, 22.812], [10.171, 1.359, 17.3], [1.849, 10.092, 20.853], [1.854, 6.594, 20.854], [4.683, 4.491, 17.445], [6.704, 6.626, 18.748], [4.244, 1.35, 22.866], [4.705, 6.312, 14.822], [3.101, 6.594, 22.441], [8.025, 5.439, 17.692], [2.223, 10.002, 18.62], [9.79, 4.465, 17.648], [3.675, 2.745, 17.702], [0.465, 4.7, 19.174], [9.549, 5.3, 15.695], [0.44, 4.849, 21.339], [8.084, 3.532, 14.621], [1.806, 8.347, 22.81], [8.941, 2.785, 18.045], [0.651, 8.542, 19.227], [8.353, 10.094, 22.442], [7.056, 1.349, 22.821], [9.879, 8.706, 17.784], [5.772, 8.348, 19.261], [4.246, 4.841, 22.861], [0.439, 8.349, 21.335], [5.688, 8.346, 21.342], [6.742, 6.529, 14.72], [6.026, 1.172, 19.044], [3.573, 0.264, 17.289], [2.956, 5.184, 18.436], [8.959, 7.997, 16.063], [6.229, 9.983, 17.008], [0.639, 7.036, 16.726], [0.855, 4.229, 11.132], [8.233, 8.065, 18.718], [6.291, 3.256, 17.214], [9.801, 3.613, 13.408], [5.123, 2.834, 9.482], [5.583, 1.627, 12.322], [7.17, 2.989, 18.933], [3.584, 10.22, 9.613], [7.081, 9.213, 14.703], [6.507, 1.394, 15.311], [2.32, 3.449, 14.568], [3.706, 9.639, 15.65]]}, "structure_after_r2SCAN": {"cell_angstrom": [10.5, 10.5, 28.0], "elements": "O Si Si O O Si Si O O Si O O O O O O Si Si O O O O O Si O O O O O Si O O Si Si Si O O O O O Si O Si O O Si O Si O O O O O O Si Si Si O Si O Si O O O O O Si Si Si O O O O O Hf O O O O O Hf O Hf O Hf O O O O Hf O O O O O Hf O Hf Hf O Hf O O Hf Hf O O O O Hf O O Hf O O Hf Hf O Hf Hf O Hf Hf O O O Hf O O O O Hf O Hf O O Hf Hf O O O O O O O Li O O Li Li O Li Li Ba O Ba Li", "tags": "1000100101101101111100110000111110100111001011001001100111001011001001112222122121212212112222211222212112121122122112121111112121122112221111111111111111111", "positions_angstrom": [[1.762, 2.299, 10.647], [0.858, 0.258, 6.52], [0.683, 7.931, 6.172], [0.767, 7.976, 7.803], [8.252, 1.555, 13.13], [5.648, 7.048, 6.427], [1.409, 3.101, 6.586], [4.624, 6.055, 12.801], [6.904, 7.275, 5.375], [4.555, 0.602, 12.71], [1.146, 7.737, 11.956], [8.52, 2.298, 8.048], [3.199, 1.494, 12.693], [7.192, 10.099, 11.821], [2.857, 6.079, 7.892], [4.807, 10.292, 14.024], [0.213, 6.563, 12.597], [7.221, 1.236, 11.961], [9.375, 6.349, 11.63], [2.186, 9.045, 9.945], [10.346, 3.455, 6.327], [1.143, 9.414, 5.638], [1.22, 10.473, 12.028], [1.091, 9.113, 11.205], [4.306, 6.373, 5.771], [8.108, 4.556, 6.826], [7.948, 8.412, 7.459], [8.141, 2.042, 5.575], [6.244, 9.482, 9.423], [8.092, 2.936, 9.52], [9.163, 10.782, 18.071], [1.769, 5.538, 10.262], [5.426, 6.303, 11.439], [8.178, 8.204, 5.839], [6.011, 9.322, 11.015], [1.36, 10.481, 8.043], [1.685, 6.778, 5.645], [3.821, 1.46, 9.106], [4.6, 10.076, 11.361], [10.285, 7.405, 13.926], [8.206, 0.493, 6.128], [6.148, 6.028, 7.575], [8.078, 2.156, 14.702], [6.993, 0.261, 7.223], [0.812, 5.148, 12.972], [10.148, 7.089, 15.49], [1.627, 2.932, 8.172], [8.802, 3.104, 6.651], [10.323, 9.257, 10.105], [5.395, 8.51, 7.156], [6.852, 3.969, 9.077], [8.978, 3.957, 10.455], [4.466, 6.213, 10.124], [9.749, 0.4, 6.643], [2.838, 5.842, 6.298], [2.714, 2.568, 9.324], [8.364, 5.514, 10.719], [6.846, 5.443, 11.32], [6.639, 9.308, 7.892], [1.596, 1.596, 5.952], [1.659, 1.547, 12.118], [2.412, 4.269, 6.013], [6.036, 7.821, 11.486], [7.575, 1.756, 10.456], [9.667, 7.594, 5.649], [8.064, 9.692, 5.134], [3.1, 5.519, 9.458], [0.899, 9.18, 8.894], [7.376, 5.182, 8.144], [8.283, 6.059, 9.164], [0.796, 2.453, 13.058], [3.647, 3.932, 9.397], [4.847, 6.916, 21.013], [4.517, 8.666, 22.824], [3.369, 10.416, 22.398], [7.326, 5.166, 22.777], [5.982, 5.215, 19.186], [9.77, 8.669, 22.821], [7.369, 10.42, 20.818], [3.401, 5.563, 15.908], [0.705, 1.666, 21.291], [9.369, 1.576, 15.5], [5.962, 5.166, 21.299], [1.077, 3.474, 16.912], [3.372, 3.416, 22.395], [2.074, 5.172, 22.774], [5.495, 4.629, 15.238], [7.375, 6.91, 20.816], [5.772, 6.637, 16.997], [5.566, 1.622, 17.121], [4.845, 3.416, 21.005], [4.843, 10.419, 21.013], [10.096, 6.92, 21.008], [2.072, 1.666, 22.764], [9.77, 5.172, 22.824], [7.31, 10.162, 18.751], [3.352, 8.625, 18.278], [8.625, 6.917, 22.401], [5.96, 1.669, 21.302], [9.768, 1.662, 22.819], [8.623, 3.418, 22.406], [3.782, 8.004, 15.554], [2.119, 3.42, 20.811], [2.261, 3.651, 18.716], [7.42, 5.114, 15.735], [7.375, 3.417, 20.82], [1.042, 10.415, 17.023], [10.095, 3.42, 21.016], [1.28, 1.746, 18.979], [2.854, 7.147, 17.159], [10.089, 10.417, 21.003], [7.328, 8.666, 22.77], [10.398, 1.66, 17.256], [2.119, 10.414, 20.81], [2.124, 6.916, 20.811], [4.932, 4.788, 17.432], [6.95, 6.941, 18.698], [4.514, 1.671, 22.823], [4.896, 6.517, 14.767], [3.372, 6.916, 22.399], [8.27, 5.751, 17.629], [2.439, 10.308, 18.582], [10.03, 4.767, 17.61], [3.922, 3.045, 17.69], [0.71, 5.008, 19.124], [9.74, 5.527, 15.63], [0.71, 5.171, 21.296], [8.256, 3.75, 14.495], [2.076, 8.668, 22.768], [9.187, 3.095, 18.014], [0.89, 8.86, 19.161], [8.623, 10.416, 22.4], [7.326, 1.671, 22.778], [10.124, 9.007, 17.715], [6.028, 8.662, 19.216], [4.516, 5.162, 22.818], [0.709, 8.67, 21.293], [5.958, 8.668, 21.299], [6.925, 6.737, 14.655], [6.28, 1.496, 19.004], [3.8, 0.588, 17.244], [3.201, 5.478, 18.395], [9.178, 8.252, 16.019], [6.457, 10.288, 16.986], [0.861, 7.276, 16.628], [1.045, 4.244, 11.286], [8.479, 8.376, 18.649], [6.568, 3.571, 17.146], [10.057, 3.794, 13.579], [5.18, 2.811, 9.267], [5.713, 1.71, 12.288], [7.407, 3.322, 18.898], [3.67, 10.239, 9.622], [7.286, 9.424, 14.732], [6.663, 1.67, 15.256], [2.638, 3.587, 14.624], [4.004, 9.831, 15.739]]}, "run_times": ["melt and quench of 2 cells with the learned potential PET-MAD, 64 runs (157 atoms): 1,957 to 4,808 s each on 4 vCPUs (AMD EPYC, Intel Xeon).", "r²SCAN relaxation, 126 runs (157 atoms): 85 to 944 s each on 16 vCPUs (AMD EPYC, Intel Xeon).", "HSE06 single point, 4 runs (157 atoms): 383 to 562 s each on 16 vCPUs (AMD EPYC)."]}